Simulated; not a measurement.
{"formula": "CaYCo", "space_group": "Cmcm", "property": "relaxed structure and formation energy", "method": {"name": "r²SCAN", "program": "dft", "known_error": "On magnetic metals in our tests, it missed measured formation enthalpies by 0.08 eV per atom and volumes by 2% on average. Its competing phases and elements may have used any of our builds. Put on one zero, their energies agreed within 0.13 meV per atom in nine of ten, but about one magnetic run in fifty ended in another state."}, "notes": ["A learned potential took the relaxation's first steps, and DFT finished it. No distortion of lower symmetry was looked for, except any that an order of spins or orbitals brings, so the crystal may be unstable against one.", "The hull is built from a list of measured and predicted phases of these elements, in the same method. Most of those were relaxed by a learned potential and then loosely by DFT, which in a few left the potential's cell as it was.", "In our tests the cohesive energies of 22 transition metals missed by 0.4 eV per atom on average, and a compound carries its elements' errors in proportion.", "The states at the Fermi level are averaged over about 0.1 eV.", "Our list of phases has no other structure of this formula, so none was compared.", "r²SCAN puts the magnetic metals Cr, Fe and Co too low in energy beside many of their compounds, so one that has been made can seem unstable, most of all where that element is among its competing phases. In our tests, the formation energies of CoSb, Co₂P, Zr₂Co, HfCo₂, FeGe, FeSi and Cr₃Si lay about 0.1 to 0.2 eV per atom above measured ones, but those of Pt's alloys with Cr or Fe (CrPt₃, FePt, FePt₃ and Fe₃Pt) lay about as far below.", "r²SCAN can give a metal moments that are too large, or that the real one lacks, and can choose the wrong order."], "values": {"formation_energy_eV_per_atom": -0.039, "energy_above_hull_meV_per_atom": 39, "cohesive_energy_eV_per_atom": 3.68, "band_gap_eV": 0.0, "states_at_fermi_level_per_eV_per_atom": 0.59, "unenhanced_sommerfeld_coefficient_mJ_per_K2_per_mol_of_atoms": 1.39, "density_g_per_cm3": 3.66, "volume_Å3_per_atom": 28.39, "magnetic_order": "antiferromagnetic", "kind_of_order_is_decided_in_this_method": true, "net_moment_μB_per_formula_unit": 0.0, "dimensions_of_bonding": 3, "is_polar": false, "nearest_neighbours_Å": {"Co–Co": 2.24, "Y–Co": 2.86, "Ca–Co": 3.52}, "neighbours": {"Ca": "1 Co at 3.52 Å, 4 Y at 3.80 Å and 8 Ca (2 at 3.91, 4 at 3.92 and 2 at 4.00 Å)", "Y": "6 Co (2 at 2.86 and 4 at 2.95 Å), 2 Y at 3.58 Å and 4 Ca at 3.80 Å", "Co": "2 Co at 2.24 Å (121° apart), 6 Y (2 at 2.86 and 4 at 2.95 Å) and 1 Ca at 3.52 Å"}, "lowest_mixture_of_other_formulas": [{"formula": "YCo", "space_group": "R-3m", "share_of_atoms": 0.667, "formation_energy_eV_per_atom": -0.116, "structure_is_from": "the Materials Project"}, {"formula": "Ca", "share_of_atoms": 0.333}], "energy_above_that_mixture_meV_per_atom": 39}, "structure": {"cell": {"a": 4.004, "b": 21.781, "c": 3.906}, "sites": [["Ca", "4c", 0, 0.187, 0.25], ["Y", "4c", 0, 0.4313, 0.25], ["Co", "4c", 0, 0.0252, 0.25]], "relaxed_in": "r²SCAN", "before_relaxation": {"source": "a calculated one from the Alexandria database", "space_group": "Cmcm", "cell": {"a": 3.938, "b": 21.403, "c": 3.883}, "sites": [["Ca", "4c", 0, 0.186, 0.25], ["Y", "4c", 0, 0.4303, 0.25], ["Co", "4c", 0, 0.0284, 0.25]]}}, "notes_on_the_results": {"notes": ["The formation energy is relative to fcc Ca, hcp Y (ferromagnetic in r²SCAN, unlike the real metal; the moments lower that metal by about 40 meV per Y atom) and ferromagnetic fcc Co (lower in r²SCAN than its usual form)."]}, "run_times": {"relaxation_and_ground_state": ["The learned potential PET-OMat, first guess at the structure, which DFT may not use (6 atoms): 11 s on 4 vCPUs (AMD EPYC).", "r²SCAN single point, 9 runs: from 9 s (6 atoms, 243 k-points, light settings) to 68 s (12 atoms, 98 k-points, spin-polarised, light settings) on 4 vCPUs, summing to 3.9 min.", "r²SCAN single point, 7 runs (spin-polarised): from 10 s (12 atoms, 100 k-points, light settings) to 32 s (12 atoms, 280 k-points) on 16 vCPUs (AMD EPYC), summing to 2.1 min.", "r²SCAN relaxation, 2 runs (spin-polarised): 17 s (6 atoms, 240 k-points, 6 steps) and 25 s (12 atoms, 120 k-points, 5 steps) on 16 vCPUs (AMD EPYC).", "r²SCAN single point with band energies (12 atoms, 280 k-points, bands at 193 k-points, spin-polarised): 53 s on 16 vCPUs (AMD EPYC).", "Together these used 75 vCPU-minutes."]}}